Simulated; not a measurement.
{"step": "SiH3CH3* → CH3* + SiH3*", "covered_by": "PF3*, 3 in the cell, or 3.1 a nm²", "face": "CsCl-type RuSi(110)", "about": "Part of a network of reactions for the thermal atomic layer deposition of RuSi on itself. The slab was cut from the crystal at rev-vdW-DF2's lattice (a = 2.931 Å), and is 6.3 Å thick, with its lowest 50% of atoms held and Ru and Si outermost. In rev-vdW-DF2 it had the lowest surface energy of 8 endings of 5 low-index faces that aren't polar, each in its smallest cell, at chemical potentials midway between those of the film's equilibria with its two neighbouring solids. In rev-vdW-DF2's tests of this slab with Cl, CO and an adatom, a finer k-mesh than the energies' moved an energy of adsorption by up to 0.03 eV (1.5%), a wider cell (where the site was the same) by 0.02 eV (1.1%), and more held layers by 0.04 eV (2.2%), where the percentages are of those energies' mean size. The film is taken to be this form of the crystal, though it may grow in another, or be amorphous.", "method": "Plane-wave PAW DFT in our DFT code. rev-vdW-DF2 made the structures and vibrations, from starts that learned potentials proposed, and r²SCAN+rVV10, optB88-vdW and RPBE are single points on those structures. optB88-vdW is close kin to rev-vdW-DF2, so their agreement shows little. RPBE has no dispersion, so it binds large fragments too weakly, to the slab and to each other. A star marks what is adsorbed. Energies are electronic, with no zero-point energy unless they say so. PET-MAD ran with D3 dispersion. The slab is Ru32Si32, with its lowest 32 atoms held, in a cell of 0.97 nm² by 22.5 Å, with a dipole correction. Its k-mesh is 2×2 shifted for structures and 3×3 for energies, which are extrapolated from a Gaussian smearing of 0.2 eV. Each energy had a search for lower electronic states. rev-vdW-DF2's also tested for a magnet, and the other methods have spin only where it found one. In a bond or a structure the slab's atoms are marked (s) and the layer's (l), and z is from the slab's highest atom under the layer alone. Atoms count as bonded within 1.22 times the sum of their covalent radii plus 0.1 Å, and hollows of different stacking aren't told apart. Wavenumbers are with the slab held still, so by the reduced mass the stretch of a bond to one of its atoms is too low, by up to about half where that atom is much the lighter. The layer is held still too, so the stretch of a heavy atom's bond to one of its light atoms can be several times too low. The layer's copies are spectators, and whatever the equation names is added to them. Every structure has that same count, which stay whole on the slab but are arranged anew, and its energy is taken against the layer alone, as its own search arranged it, which needn't be the lowest way. What is added can squeeze the spectators into the rest of a small cell, which can cost more than on a wide face at this coverage. Only a metal atom that is added, bare or in a complex, may bond to spectators, and not if one of its ligands is their like. Any other bond to one counts as another species, and so as another step. Whether such a layer would form, or last at a process's temperature, isn't tested here. Each reactant and product is at its lowest found, in a cell of its own with the whole layer. But SiH3CH3* was sought by landing the free molecule, so a lower form may lie behind a barrier. A path may pass through such a form, and the values still count from the given one.", "the_layer_alone_in_rev-vdW-DF2": {"copies_by_their_bonds": {"P to 1 Ru": 3}}, "search": "The learned potential PET-MAD began 18 scans and 40 guesses with the bonds half made, tried tops in 112 further arrangements of the spectators, and refined the lowest. DFT tried 3 of its lowest paths, and a lower one may exist. Moves between sites, of the spectators too, are taken to be faster than the step.", "known_errors": ["Against 15 barriers of small molecules on Ru, Rh, Ir and NiAl, derived from measurements (three are those of functionals that match molecular beams, one of them RPBE), the mean absolute error was 0.41 eV (46% of the mean size) in rev-vdW-DF2, 0.50 (55%) in r²SCAN+rVV10, 0.35 (39%) in optB88-vdW and 0.16 (18%) in RPBE. On average rev-vdW-DF2 put the 7 from the gas 0.56 eV (77%) too low, the 5 splittings on the surface 0.29 eV (31%) too low and the 3 recombinations 0.28 eV (22%) too high. In rev-vdW-DF2, 29 differences between them of over 0.2 eV (0.87 on average) were 58% off, and 86% had the right sign. So rev-vdW-DF2 missed our pass mark (0.2 eV and 25%, with differences under 50% off and 85% right in sign). RPBE met it. Trends between faces are barely tested. No measured case had a halogen, a precursor or a large ligand, or was on Mo or a silicide.", "That check is of clean faces. Among spectators only two values were checked, water's binding among O on Ru and CO's barrier to burning among O on Rh (with 0.44 of a layer, against the measured 0.5), and the mean absolute error was 0.18 eV (20% of the mean size) in rev-vdW-DF2, 0.33 (37%) in r²SCAN+rVV10, 0.18 (21%) in optB88-vdW and 0.27 (30%) in RPBE. These are too few for a pass.", "A lower arrangement may exist. A fragment that is no step's reactant has seldom had such a start.", "Of 161 random states and tops on covered faces, a search twice as long from another seed found one lower by over 0.1 eV for 29 (18%), by 1.12 eV at most, and only a higher one for 25. It found one for 1 of the 2 that had none.", "In 14 random cases with no spin in the narrower cells, VASP's r²SCAN+rVV10 gave the saddles' heights over their two ends within 0.008 eV of this program's on average (1.0% of their mean size), and 0.04 eV at worst."], "outcome": "The top is a saddle that was converged on DFT's forces, with a negative curvature along its mode. DFT relaxations from its two sides gave the structures before and after it. Those could stop at 0.05 eV/Å, so either may be a shelf and no true minimum.", "top_above_the_reactants_eV": {"covered": {"rev-vdW-DF2": 1.23, "r²SCAN+rVV10": 1.18, "optB88-vdW": 1.18, "RPBE": 1.48, "range": "0.30 eV, 24% of their mean size (0.05 eV without RPBE)"}, "clean": {"rev-vdW-DF2": 1.39, "r²SCAN+rVV10": 1.45, "optB88-vdW": 1.36, "RPBE": 1.49}}, "top_above_the_free_molecule_eV": {"covered": {"rev-vdW-DF2": -0.1, "r²SCAN+rVV10": -0.27, "optB88-vdW": -0.02, "RPBE": 1.18, "range": "1.45 eV, 369% of their mean size (0.25 eV without RPBE)", "signs": "differ, but only by RPBE's"}, "clean": {"rev-vdW-DF2": -0.26, "r²SCAN+rVV10": -0.41, "optB88-vdW": -0.11, "RPBE": 0.6}}, "top_above_the_products_eV": {"covered": {"rev-vdW-DF2": 0.68, "r²SCAN+rVV10": 0.61, "optB88-vdW": 0.65, "RPBE": 0.71, "range": "0.10 eV, 15% of their mean size (0.07 eV without RPBE)"}, "clean": {"rev-vdW-DF2": 0.7, "r²SCAN+rVV10": 0.64, "optB88-vdW": 0.72, "RPBE": 0.71}}, "reaction_energy_eV": {"covered": {"rev-vdW-DF2": 0.55, "r²SCAN+rVV10": 0.56, "optB88-vdW": 0.53, "RPBE": 0.77, "range": "0.24 eV, 40% of their mean size (0.03 eV without RPBE)", "signs": "agree"}, "clean": {"rev-vdW-DF2": 0.69, "r²SCAN+rVV10": 0.81, "optB88-vdW": 0.63, "RPBE": 0.78}}, "rise_of_the_top_from_the_clean_face_eV": {"rev-vdW-DF2": 0.16, "r²SCAN+rVV10": 0.14, "optB88-vdW": 0.08, "RPBE": 0.58, "range": "0.50 eV, 208% of their mean size (0.08 eV without RPBE)", "signs": "agree"}, "entrance": "PET-MAD pressed the molecule through the layer onto the slab and lifted it off in several ways, and DFT relaxed only the highest point of the lowest one or two, with the height of its centre held and springs that keep its bonds from stretching far, which can raise it. A point whose layer then moved by over 0.8 Å is passed over, so the easiest way in may be lower. It lay 4.3 Å from the slab, and at -0.15 eV against the free molecule in rev-vdW-DF2. So no clear barrier over the gas was seen, but the potential may hide one further in.", "rates": {"about": "By transition-state theory, at kT/h over the highest in free energy of the top and the two sides, with no tunnelling, diffusion or count of equivalent paths. Where two fragments meet, a constant is per site, and is to be multiplied by both coverages. The adsorbate's atoms vibrate harmonically on a rigid slab, with imaginary modes and those under 50 cm⁻¹ raised to that, which understates the entropy of what is loosely bound. They leave out the layer's own vibrations and the entropy of its arrangements.", "°C": [200, 300, 400], "forward": {"rev-vdW-DF2_zero_point_change_to_the_top_eV": -0.06, "rev-vdW-DF2_prefactor_over_the_top_at_300_°C_per_s": "2.8e+12", "log10_rate_constant_per_s": {"rev-vdW-DF2": [-0.1, 2.1, 3.7], "r²SCAN+rVV10": [0.5, 2.6, 4.1], "optB88-vdW": [0.4, 2.6, 4.1], "RPBE": [-2.7, 0.0, 1.9], "range": [3.2, 2.6, 2.2], "range_without_RPBE": [0.6, 0.5, 0.4]}}, "backward": {"rev-vdW-DF2_zero_point_change_to_the_top_eV": -0.05, "rev-vdW-DF2_prefactor_over_the_top_at_300_°C_per_s": "3.3e+12", "log10_rate_constant_per_s": {"rev-vdW-DF2": [5.8, 7.0, 7.9], "r²SCAN+rVV10": [6.5, 7.6, 8.3], "optB88-vdW": [6.1, 7.2, 8.1], "RPBE": [5.5, 6.8, 7.6], "range": [1.0, 0.8, 0.7], "range_without_RPBE": [0.7, 0.6, 0.4]}}, "from_the_gas": {"about": "Of an ideal gas that is trapped at every collision, and then either leaves or takes this step, on 15 sites a nm². It assumes a free way to where the path begins, which may be a ready hole in the layer, so the real chance may be orders of magnitude lower.", "collisions_per_site_and_s_at_10_Pa": [12000.0, 11000.0, 10000.0], "log10_chance_per_collision_if_the_way_in_is_free": {"rev-vdW-DF2": [-3.3, -3.4, -3.5], "r²SCAN+rVV10": [-1.5, -1.9, -2.2], "optB88-vdW": [-4.1, -4.1, -4.0], "RPBE": [-16.9, -14.6, -13.0], "range": [15.4, 12.7, 10.8], "range_without_RPBE": [2.6, 2.2, 1.8]}}}, "in_rev-vdW-DF2": {"apart": {"SiH3CH3*": "Si to 2 Ru and 1 Si; H to 1 Ru (×2)", "CH3*": "C to 1 Ru", "SiH3*": "Si to 2 Ru; H to 1 Ru"}, "along_the_path": {"before": {"eV_against_the_top_on_the_structures_mesh": -1.22, "parting_C1–Si5_Å": 1.88, "bonded": "Si to 2 Ru; H to 1 Ru (×2)"}, "top": {"eV_against_the_top_on_the_structures_mesh": 0.0, "parting_C1–Si5_Å": 2.35, "bonded": "C to 1 Si; Si to 2 Ru and 1 Si; H to 1 Ru (×2)"}, "after": {"eV_against_the_top_on_the_structures_mesh": -0.44, "parting_C1–Si5_Å": 3.27, "bonded": "C to 1 Si; Si to 2 Ru and 1 Si; H to 1 Ru (×2)"}}, "at_the_top": {"bonds_to_the_slab_Å": {"C1–Si(s)": [2.06], "Si5–Ru(s)": [2.29, 2.37], "Si5–Si(s)": [2.5], "H6–Ru(s)": [1.7], "H8–Ru(s)": [1.67]}, "own_bonds_Å": {"C1–H2": 1.1, "C1–H3": 1.1, "C1–H4": 1.1, "C1–Si5": 2.35, "Si5–H6": 1.74, "Si5–H7": 1.48}, "bader_charge_e": -0.03, "bader_charges_e": {"C1": -0.73, "H2": 0.04, "H3": 0.05, "H4": 0.09, "Si5": 1.68, "H6": -0.37, "H7": -0.59, "H8": -0.2}, "work_function_eV": {"the_layer_alone": 5.3, "with_it": 4.74}, "wavenumbers_cm-1": "129i 163 169 208 246 336 357 379 409 473 646 684 725 733 1023 1214 1372 1395 1710 1790 2203 2924 2992 3011", "to_the_nearest_spectators_Å": ["H6–P(l) 2.90", "Si5–F(l) 3.44", "Si5–F(l) 3.73"], "structure_Å": "C1 0.00 0.00 2.76; H2 -0.78 -0.55 3.31; H3 0.23 0.95 3.26; H4 0.92 -0.59 2.85; Si5 -1.72 1.25 1.75; H6 -0.88 2.78 1.63; H7 -2.21 1.48 3.13; H8 -3.18 -0.01 1.44; Si(s) 0.02 -0.21 0.71; Ru(s) -2.45 0.07 -0.06; Ru(s) -1.00 2.61 -0.05; P(l) 0.80 5.07 2.17; F(l) -4.93 1.45 2.96; F(l) -3.70 4.08 3.15"}}, "doubts": ["Some of these results are doubtful; see the notes after them."], "notes_on_the_results": {"doubts": ["On PET-MAD 12 of 56 starts of SiH3CH3* broke up, so it may split where it reaches the slab, as most of those starts put it in a ready hole in the layer. Its state is only the lowest that stayed whole.", "On PET-MAD 20 of 40 starts of SiH3CH3* on the clean face broke up, so it may split as it lands. Its state is only the lowest that stayed whole.", "The top, with the layer, moves an atom of the slab by about 0.96 Å, so it doesn't simply lie on the face as that was cut."]}, "run_times": ["a search for a fragment's layers with the learned potential PET-MAD (96 atoms): 1,677 s on 16 vCPUs (AMD EPYC).", "anneals by molecular dynamics, and relaxations with a learned potential, and not DFT (76 atoms): 158 s on one shared H100.", "relaxations with a learned potential, and not DFT (76 atoms): 2 s on one shared H100.", "rev-vdW-DF2 relaxation of a slab in our DFT code, 5 runs (76 atoms): 56 to 110 s each on 16 vCPUs (AMD EPYC, Intel Xeon).", "rev-vdW-DF2 single point on a slab in our DFT code, with a search for lower electronic states, 3 runs (76 to 84 atoms): 17 to 336 s each on 16 vCPUs (AMD EPYC, Intel Xeon).", "a search for a fragment's poses with the learned potential PET-MAD (72 atoms): 350 s on 16 vCPUs (AMD EPYC).", "a search for a step's saddles with the learned potential PET-MAD, 2 runs (72 to 84 atoms): 1,031 to 1,541 s each on 16 vCPUs (AMD EPYC, Intel Xeon).", "a search for a fragment's poses among spectators with the learned potential PET-MAD (84 atoms): 975 s on 16 vCPUs (Intel Xeon).", "rev-vdW-DF2 search for a saddle and its ends in our DFT code, with the learned potential PET-MAD choosing the steps (84 atoms): 1,679 s on 16 vCPUs (Intel Xeon).", "r²SCAN+rVV10 single point on a slab in our DFT code, with a search for lower electronic states, 2 runs (76 to 84 atoms): 152 to 233 s each on 16 vCPUs (AMD EPYC, Intel Xeon).", "optB88-vdW single point on a slab in our DFT code, with a search for lower electronic states, 2 runs (76 to 84 atoms): 55 to 138 s each on 16 vCPUs (AMD EPYC, Intel Xeon).", "RPBE single point on a slab in our DFT code, with a search for lower electronic states, 2 runs (76 to 84 atoms): 33 to 79 s each on 16 vCPUs (AMD EPYC, Intel Xeon).", "rev-vdW-DF2 force constants of an adsorbate by finite differences in our DFT code, 2 runs (84 atoms): 415 to 529 s each on 16 vCPUs (Intel Xeon)."]}